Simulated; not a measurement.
{"film": "amorphous InGaZnO₄ (cooled at 3 K/ps)", "defect": "a proton", "series": "Protons in whole cells of amorphous In–Ga–Zn oxides, from film to film", "method": "Plane-wave PAW DFT in our DFT code, at the one k-point (¼, ¼, ¼) and at the film's own fixed lattice. r²SCAN found the structures, with the middle of a smooth cutoff at 330 eV in the searches and then at 540 eV. HSE06, DD-PBE0 and HISS are single points at those structures, at 510 eV. DD-PBE0 has 1/ε∞ = 0.275 of exact exchange, by the film's calculated ε∞, and HISS is a double range-separated hybrid. An even number of electrons was relaxed without spin, and then tested for a lower magnetic state in r²SCAN, but not in the hybrids. \"HSE06, relaxed\" has each structure converged again in HSE06. The search alone was at the k-point (½, ½, ½). A site is named by the metals about its O in the perfect film. The proton was relaxed from three starts on every O, and from more on the lower ones, with no anneal of the film. The hydride was relaxed in holes throughout the cell, and again about the lowest. A minimum or a hop wasn't kept if its atoms that move over 0.5 Å are 20 or more, and form a chain across the cell, and so join their own images. A glass can relax for good when it's disturbed. So at low or limiting minima the defect was undone and the film relaxed, and any gain of over 0.05 eV was added back there, and at each minimum that is nearer to that film than to the first. That test can miss a gain, so a low site may still owe some of its depth to one. It can also find a gain that a form hadn't taken, which puts that form too high. H⁻ was also searched at a few single sites of the same cell, at (¼, ¼, ¼) and with its hops. The lowest of those forms count too where, after tests for a chain and for a gain, they lie clearly under the others in r²SCAN or in a hybrid's single point. At −1, H was also searched throughout the cell as a hydroxyl beside two electrons that metals trap, mostly by drawing two metals together as the O between them made way. That search was at (¼, ¼, ¼), and passed over any form whose undoing left the glass itself lower. Each such form has its own correction for images. It had no hops, so how fast it arises is unknown. The table's energies are r²SCAN single points at 540 eV on the search's structures. An O's lowest minimum may also be one that the search for hops came upon, and the low sites were searched hardest. The cell's lowest were relaxed again at 540 eV. A linear fit of ours, of the hybrids' energies to interatomic distances, then picked any further minima of charge +1 that a hybrid might put under the lowest, and up to three of those were converged too. One was passed over if it lay in another relaxed film, or if its own or a neighbour's undoing showed a gain in r²SCAN, or by that fit one of over half its depth in a hybrid. No value is the fit's. A formation energy has the Fermi level at the same method's conduction edge, with the atoms at rest, counts O from ½O₂ and H from ½H₂, and has Kumagai and Oba's correction for a charge's images, as the mean over the cell's converged structures at that charge. The level is the Fermi level at which the lowest forms that were found at the two charges tie, wherever they lie in the cell. It's counted from that edge, so one in the gap is negative. Lengths, charges and harmonic wavenumbers are r²SCAN's. In, Ga and Zn count as bonded to O within 2.65, 2.35 and 2.5 Å, and to H within 2.45, 2.2 and 2.25. A bond to O is broken or made if it passes that by 0.15 Å on both sides.", "film's_making": "The film is modelled by 8 cubic, periodic and stoichiometric cells of 168 atoms, with no surface and no hydrogen of their own. A learned potential cooled each from a melt, at 3 K/ps from 1,900 to 700 K, at no pressure. r²SCAN relaxed the cells to zero pressure, though a cube keeps a shear stress of about 1 GPa, and aged them: it put a vacancy (neutral, and +2) or a proton at each O, or a hydride beside each metal atom, relaxed, undid that and relaxed again, and kept any form that was over 0.04 eV lower with no O–O or metal–metal bond. A wider search can still find lower ones. A sputtered or ALD film isn't made so, and its structure may differ.", "known_errors": "In six cells of different compositions, r²SCAN's search for the proton went on with more starts at every O and about 70% more hops, which lowered the lowest site in one, by 0.06 eV. An anneal by a learned potential, of 32 ps at up to 900 K, then led to a deeper site in two, by 0.12 and 0.18 eV (9 and 15% of the long-range barrier), or in all six, by up to 0.5, if changes that span the cell count. None of those cells was of lowered density. Some of a site's depth in a hybrid may be a gain of the film's that r²SCAN lacks. The remaining tests were of defects at single sites in such films. Forms in five compositions were relaxed again in cells eight times as large, in r²SCAN at the lower cutoff and with no new search. Some bare vacancies then gave their electrons to the band, and fell by 0.4 to 1.5 eV (30% of r²SCAN's gap or more), so the small cell can hold forms that a film wouldn't. They were all three neutral ones whose filled level lay within 0.3 eV of the conduction edge, three of 13 from there to 0.7, and seven of nine at +1 within 0.6, but none of 13 deeper forms. With electrons kept at the defect, 39 levels moved by 0.05 eV (root mean square; 4% of that gap), and 81 formation energies by 0.06, but 20 others, in which more than five atoms move over 0.5 Å, by 0.18 (15%). At the same structures, 16 r²SCAN levels differed in VASP by 0.04 eV, and 40 formation energies by 0.07 (root mean squares; 3 and 5% of the gap). From each method's conduction edge, 29 levels lay on average 0.57 eV higher in r²SCAN than in the RPA with G₀W₀'s edge, and 0.40 higher in HSE06 (19 and 14% of G₀W₀'s gap). DD-PBE0's and HISS's differed from the RPA's by 2 and 5% of it (root mean squares), though their gaps are 17% wider. Those tests were made before the hydroxyl was searched at −1. With about twice the starts its energy stayed within 0.05 eV at 17 of 24 sites, fell at six, by up to 0.3 eV (about 25% of r²SCAN's gap), and rose at one, by 0.4. A site then also starts from the whole cell's other minima, which lowered about one in eight, by a median of 0.3 eV and up to 1.2. Others may be missed by as much. In cells eight times as large, 20 forms with two electrons trapped beside one H were relaxed again too. Five of the nine whose filled level lay over r²SCAN's conduction edge or within 0.3 eV of it gave them to the band, but none of 11 deeper ones. With their electrons kept, their levels moved by 0.05 eV (root mean square; 3% of r²SCAN's gap). With the hydroxyl, 13 r²SCAN levels differed in VASP by 0.02 eV (2% of the gap), and 11 lay on average 0.57 eV over the RPA's, HSE06's 0.36 over, DD-PBE0's 0.04 under and HISS's 0.06 over (19, 12, 1 and 2% of G₀W₀'s gap). The correction for images puts its whole charge at the H, which by a model of two point charges lowers its level by about 0.02 eV.", "lab_check": "We found no measured thermodynamic level or formation energy of this defect in an amorphous film, so those and their trends with composition are unchecked. r²SCAN and HSE06 make H a shallow donor in crystalline ZnO, In₂O₃ and β-Ga₂O₃, as H or muonium is observed to be, while DD-PBE0 and HISS put its (+1/−1) level 0.3 eV under β-Ga₂O₃'s conduction edge. In dense amorphous InGaZnO₄ each method makes the lowest H⁺ stabler than the lowest H⁻ up to the conduction edge, in all eight cells, and in HSE06 no neutral atom was stable at any of 58 sites, as measured carriers and muons imply. A hydroxyl beside two trapped electrons, which was searched after that check, is stabler than the cell's lowest H⁺ at the edge in one of them in DD-PBE0 and HISS, and in none in r²SCAN or HSE06. With no bar set, H⁻'s filled level there (at the 50 or so sites where it stood out from the valence band) was on average 27% shallower in HSE06 than a measured state that grows with H but may be OH's, and 3 to 6% deeper in HISS and DD-PBE0. Five of hydrogen's harmonic wavenumbers in crystalline ZnO and In₂O₃ were 5.3% from measured ones in r²SCAN (root mean square, with the stretches' anharmonicity taken out), which just misses our bar of 5%. HSE06's gap of amorphous InGaZnO₄ is 21% under measured ones, and DD-PBE0's and HISS's are 8 to 9% over.", "cell": {"name": "cell 3", "atoms": "In24 Ga24 Zn24 O96", "side_Å": 12.85, "film's_density_g/cm³": 5.88, "defects_per_cm³": "5e+20"}, "table_in_r²SCAN": {"columns": "the O and its metals; and at its lowest minimum, H's distances to that O and to the next in Å, the furthest move of an atom of the film in Å, and the energy. Energies are in eV, over the table's lowest.", "rows": ["72 InGaZn2 1.018 1.58 1.7 0.28", "73 In3Zn 1.003 1.63 1.0 0.42", "74 In3Ga 0.988 1.73 0.6 0.85", "75 InGa2Zn 0.991 1.75 0.7 0.80", "76 InGaZn 0.993 1.85 0.3 0.67", "77 In3Zn 0.973 2.34 0.3 1.06", "78 In3Zn 0.983 1.99 0.7 0.39", "79 In2GaZn 0.988 1.77 0.9 0.28", "80 InGa2 0.969 2.55 0.2 1.23", "81 Ga2Zn 1.025 1.64 0.5 0.74", "82 InGa2 1.015 1.58 0.5 0.29", "83 InGaZn 0.971 2.28 0.5 0.21", "84 Ga2Zn2 0.970 2.41 1.2 0.85", "85 Ga2Zn2 0.978 1.87 0.8 0.56", "86 Ga2Zn 0.984 1.92 0.8 0.66", "87 InGa2 0.973 2.76 0.3 1.16", "88 InGaZn2 1.036 1.62 1.1 0.64", "89 In2GaZn 1.065 1.38 1.1 0.61", "90 InZn3 0.976 2.03 0.9 0.16", "91 Ga3 0.992 2.12 0.4 1.34", "92 In4 0.975 2.01 1.3 0.17", "93 In2Zn2 0.972 2.23 1.2 0.01", "94 In2Zn2 0.991 1.68 1.4 0.12", "95 InGaZn 0.985 1.92 0.7 0.27", "96 Ga2Zn 0.975 2.39 0.3 1.24", "97 In2GaZn 1.041 1.51 0.7 0.81", "98 InGaZn 1.017 1.67 0.4 0.49", "99 Ga2Zn 0.978 2.05 0.8 0.47", "100 InGaZn 1.081 1.34 0.9 0.91", "101 In2Ga 0.978 2.01 0.9 0.19", "102 Ga2Zn2 0.982 1.84 0.8 0.03", "103 GaZn3 0.987 1.76 0.9 0.58", "104 In2Zn2 0.982 1.95 1.1 0.74", "105 InZn3 0.971 2.30 0.7 0.20", "106 InGaZn 0.975 2.06 0.4 1.37", "107 In2GaZn 0.971 2.40 0.8 0.79", "108 InGa2Zn 1.042 1.48 0.9 0.90", "109 In2Ga2 0.990 1.83 0.5 1.03", "110 InGaZn2 1.000 1.72 1.3 0.57", "111 InGaZn2 0.986 1.92 0.6 0.99", "112 In2Zn2 0.978 1.94 1.2 0.37", "113 In2Zn2 0.982 2.02 0.8 1.00", "114 InZn3 0.988 1.79 0.9 1.02", "115 InGa2 0.988 1.71 0.5 0.85", "116 InGa2 1.042 1.61 0.8 0.78", "117 In3 0.991 1.75 0.3 0.16", "118 InGaZn2 0.973 2.41 0.5 0.99", "119 InGaZn2 1.022 1.44 1.5 0.00", "120 In2Zn 1.014 1.66 0.9 0.37", "121 In2Ga2 0.990 1.65 1.4 1.01", "122 In2GaZn 0.978 2.44 0.9 1.09", "123 In2GaZn 1.059 1.49 1.0 0.55", "124 InGaZn2 0.991 1.74 1.0 0.03", "125 In2Ga 0.989 1.93 0.4 0.57", "126 In4 0.987 1.83 0.5 1.43", "127 InGaZn 1.005 1.64 1.2 0.28", "128 In2GaZn 0.999 1.61 0.8 1.08", "129 In2Ga 1.010 1.56 0.4 0.48", "130 In2Zn 0.982 1.91 1.4 0.17", "131 Ga3 0.983 1.79 0.5 1.17", "132 In2GaZn 0.977 2.14 0.8 0.82", "133 In3Ga 0.981 2.10 0.8 0.93", "134 InGa2Zn 1.058 1.45 0.7 0.88", "135 InGaZn2 1.024 1.55 0.5 1.16", "136 InGa2Zn 0.972 2.19 0.6 0.45", "137 Ga2Zn 0.978 1.97 0.5 0.74", "138 InGaZn 0.994 1.82 1.1 0.49", "139 InGa2Zn 0.969 2.14 0.6 0.69", "140 In2Ga 0.989 1.88 0.6 1.21", "141 InGaZn 0.977 1.80 1.1 0.41", "142 InGaZn 1.003 1.70 0.8 0.78", "143 Ga2Zn 0.974 2.34 0.3 1.13", "144 In2Zn 1.031 1.58 1.0 0.33", "145 InGa2 0.989 1.71 1.1 0.33", "146 In2Zn 0.978 2.19 0.9 0.85", "147 In3Ga 1.028 1.59 0.4 2.31", "148 In2GaZn 0.976 1.92 0.5 0.18", "149 InGaZn 0.996 1.75 0.4 0.59", "151 In2Zn2 0.968 2.34 1.1 0.26", "152 InGa2 0.967 2.40 0.8 0.20", "153 InGaZn 0.967 2.47 0.9 0.59", "154 InGaZn2 0.987 1.74 0.9 0.57", "155 InGa2 1.011 1.54 0.9 0.85", "156 In2Ga 0.978 1.95 0.8 0.25", "157 InGaZn 0.972 2.52 0.3 0.62", "158 GaZn2 0.974 1.95 0.8 0.57", "159 InGaZn2 0.970 2.30 1.3 0.40", "160 InGaZn2 0.994 1.85 0.7 1.27", "161 InGaZn 1.004 1.65 0.7 0.69", "162 In2Zn 0.970 2.46 0.4 0.39", "163 In2Ga2 0.989 1.78 0.3 0.99", "164 InGaZn 0.989 1.88 0.7 0.77", "165 InGaZn2 0.976 2.38 1.6 0.79", "166 In3Ga 0.969 2.33 0.4 1.61", "167 InGaZn2 0.983 2.03 1.1 1.59"], "mean_eV": 0.69, "standard_deviation_eV": 0.41, "mean_by_metals_eV": {"In2Zn2": "0.42 at 6 sites", "In2Zn": "0.42 at 5 sites", "InZn3": "0.46 at 3 sites", "Ga2Zn2": "0.48 at 3 sites", "In2Ga": "0.54 at 5 sites", "InGaZn": "0.61 at 15 sites", "In3Zn": "0.62 at 3 sites", "In2GaZn": "0.69 at 9 sites", "InGa2": "0.71 at 8 sites", "InGaZn2": "0.71 at 13 sites", "InGa2Zn": "0.74 at 5 sites", "Ga2Zn": "0.83 at 6 sites", "In2Ga2": "1.01 at 3 sites", "In3Ga": "1.43 at 4 sites"}}, "O_on_which_no_minimum_was_kept": {"InGaZn": 1}, "cell's_gap_eV": {"r²SCAN": 1.47, "HSE06": 2.58, "DD-PBE0": 3.52, "HISS": 3.5, "HSE06, relaxed": 2.67}, "lowest_at_charge_+1": [{"site": "O 119 (InGaZn2)", "its_metals_in_the_perfect_film_(and_how_many_O_each_has)": "Ga at 1.86 Å (5 O), Zn at 1.88 Å (5 O), In at 2.10 Å (6 O), Zn at 2.15 Å (5 O)", "hydrogen_is": "a hydroxyl", "hydrogen": [{"nearest_O_Å": 1.022, "next_O_Å": 1.44, "between_those_O_Å": 2.45, "nearest_O's_metals": "Zn at 1.97 Å (4 O), Zn at 2.09 Å (4 O), In at 2.18 Å (6 O)", "Bader_charge_e": 0.64}], "H's_wavenumbers_cm⁻¹": [2573, 1220, 1121], "film's_change": {"furthest_move": "Ga by 1.54 Å", "move_over_0.5_Å": "2 Ga, 2 O, 2 Zn and 3 In", "bonds_broken": "1 In–O, 5 Ga–O and 3 Zn–O", "bonds_made": "3 In–O, 2 Ga–O and 3 Zn–O"}, "atoms_within_3.5_Å_xyz": "H 0.00 0.00 0.00; O -0.56 0.25 -0.82; O 0.86 -0.66 0.96; Zn -1.93 -1.32 -0.82; Zn 0.48 0.10 -2.48; In 2.64 -0.20 0.02; In -1.17 2.32 -1.15; O -1.42 2.28 1.01; Zn 0.71 -0.17 2.81; Ga -2.31 0.80 1.59; O 2.08 1.08 -1.78; O -3.03 -0.39 0.41; In 0.57 -2.87 1.04; O -1.31 -0.03 2.87; O -1.02 -3.14 -0.38; O 2.50 2.28 0.71; O 2.41 -2.43 -0.54", "formation_energy_eV": {"r²SCAN": -1.02, "HSE06": -0.83, "DD-PBE0": -0.44, "HISS": -0.54, "HSE06, relaxed": -0.81}}, {"site": "O 93 (In2Zn2)", "its_metals_in_the_perfect_film_(and_how_many_O_each_has)": "Zn at 1.96 Å (4 O), Zn at 2.08 Å (5 O), In at 2.13 Å (6 O), In at 2.33 Å (6 O)", "hydrogen_is": "a hydroxyl", "hydrogen": [{"nearest_O_Å": 0.972, "next_O_Å": 2.23, "between_those_O_Å": 2.96, "nearest_O's_metals": "Zn at 2.06 Å (4 O), In at 2.19 Å (6 O), In at 2.42 Å (6 O)", "Bader_charge_e": 0.59}], "H's_wavenumbers_cm⁻¹": [3618, 989, 610], "film's_change": {"furthest_move": "Zn by 1.16 Å", "move_over_0.5_Å": "1 Zn", "bonds_broken": "2 Zn–O", "bonds_made": "1 Zn–O"}, "atoms_within_3.5_Å_xyz": "H 0.00 0.00 0.00; O -0.67 -0.65 0.26; O 1.14 1.49 1.19; O 1.15 0.35 -1.92; Zn -0.68 2.45 -0.66; In -2.34 -0.55 -1.16; Zn -1.05 -1.04 2.25; In 0.73 -2.61 0.48; O 2.48 -1.28 0.30; Ga 2.26 0.00 1.68; O -1.60 1.34 -1.92; Ga 2.31 -1.05 -1.63; O 0.81 -1.60 2.43; O 0.95 -2.41 -1.68; Zn -0.43 1.86 2.47; O -1.45 2.76 1.03; Zn -0.26 0.62 -3.23", "formation_energy_eV": {"r²SCAN": -1.01, "HSE06": -0.84, "DD-PBE0": -0.46, "HISS": -0.58, "HSE06, relaxed": -0.84}}], "lowest_H⁻_at_charge_−1,_from_172_starts": [{"hydrogen_is": "H on metal", "hydrogen": [{"nearest_O_Å": 2.493, "its_metals": "Zn at 1.73 Å (3 O), In at 1.80 Å (4 O)", "Bader_charge_e": -0.42}], "H's_wavenumbers_cm⁻¹": [1656, 1023, 615], "film's_change": {"furthest_move": "O by 1.05 Å", "move_over_0.5_Å": "7 O, 2 In, 2 Zn and 1 Ga", "bonds_broken": "5 In–O, 1 Ga–O and 3 Zn–O", "bonds_made": "4 In–O, 2 Ga–O and 2 Zn–O"}, "atoms_within_3.5_Å_xyz": "H 0.00 0.00 0.00; Zn -1.32 0.58 -0.96; In 0.34 0.79 1.57; O 0.01 -2.37 0.78; O -0.91 -0.82 -2.23; O 2.18 1.52 0.74; O -0.54 2.30 -1.48; In -0.11 -2.47 -1.33; O -1.55 0.13 2.43; O -2.68 1.17 0.23; O 2.29 0.71 -1.98; O 1.65 -0.36 2.82; Ga 3.25 0.60 -0.40; O -0.02 2.95 1.63; Zn 1.02 2.07 -2.59", "formation_energy_eV": {"r²SCAN": 0.94, "HSE06": 0.72, "DD-PBE0": 0.29, "HISS": 0.15, "HSE06, relaxed": 0.69}, "notes": ["It came from the search at a single site, whose runs are in that one's record."]}, {"hydrogen_is": "H on metal", "hydrogen": [{"nearest_O_Å": 2.484, "its_metals": "Zn at 1.59 Å (3 O), Zn at 2.19 Å (4 O)", "Bader_charge_e": -0.43}], "H's_wavenumbers_cm⁻¹": [1663, 757, 525], "film's_change": {"furthest_move": "Zn by 1.11 Å", "move_over_0.5_Å": "1 Zn, 3 O and 1 Ga", "bonds_broken": "1 Ga–O and 1 Zn–O", "bonds_made": "1 In–O and 2 Zn–O"}, "atoms_within_3.5_Å_xyz": "H 0.00 0.00 0.00; Zn 1.37 0.73 0.37; Zn -0.33 1.37 -1.67; O -1.53 -0.97 1.70; O -1.94 1.58 -0.52; Ga -2.42 0.35 0.77; O 2.06 -0.97 1.28; O 1.61 1.50 -1.52; In 0.34 -1.08 2.54; Zn 1.77 -2.18 -0.26; O -0.63 -0.26 -2.83; O -2.65 -1.30 -0.69; In -1.52 -2.82 0.49; O 0.47 0.99 3.12; O 0.22 -3.26 -0.73; O 2.37 2.14 1.06; Ga -2.11 -1.20 -2.46", "formation_energy_eV": {"r²SCAN": 1.11, "HSE06": 0.96, "DD-PBE0": 0.52, "HISS": 0.42, "HSE06, relaxed": 0.92}}, {"hydrogen_is": "H on metal", "hydrogen": [{"nearest_O_Å": 2.568, "its_metals": "In at 1.83 Å (5 O), In at 2.05 Å (5 O)", "Bader_charge_e": -0.45}], "H's_wavenumbers_cm⁻¹": [1444, 1022, 573], "film's_change": {"furthest_move": "O by 1.42 Å", "move_over_0.5_Å": "3 O and 1 Ga", "bonds_broken": "2 In–O", "bonds_made": "3 In–O and 1 Zn–O"}, "atoms_within_3.5_Å_xyz": "H 0.00 0.00 0.00; In 1.79 -0.23 0.28; In -0.66 1.70 0.93; O 1.32 -1.97 -0.99; O 0.05 2.51 -0.86; O 1.26 1.56 1.79; O -2.54 0.84 0.46; O -1.44 -1.80 1.58; Ga -0.33 -2.08 -1.88; O 1.48 -1.39 2.28; Ga -2.77 0.37 -1.26; O -2.14 -1.20 -1.98; O 2.92 1.24 -0.79; Ga -0.02 -2.38 2.53", "formation_energy_eV": {"r²SCAN": 1.13, "HSE06": 1.03, "DD-PBE0": 0.63, "HISS": 0.73, "HSE06, relaxed": 0.98}}], "level_(+1/−1)_with_H⁻_alone_at_−1,_from_the_conduction_edge_eV": {"r²SCAN": 0.98, "HSE06": 0.78, "DD-PBE0": 0.38, "HISS": 0.37, "HSE06, relaxed": 0.76}, "methods_agree_on_its_sign": true, "lowest_hydroxyls_beside_two_trapped_electrons_at_charge_−1,_from_397_starts": [{"hydrogen_is": "a hydroxyl", "hydrogen": [{"nearest_O_Å": 0.999, "next_O_Å": 1.6, "between_those_O_Å": 2.52, "nearest_O's_metals": "Zn at 1.93 Å (4 O), Zn at 2.04 Å (4 O), In at 2.23 Å (6 O)", "Bader_charge_e": 0.63}], "trapped_electrons": {"of_the_highest_filled_level": "In with 4 O has 26% (and gains 0.78 e), Zn with 3 O has 18% (and gains 0.34 e)", "closest_of_those_metals": "In–Zn at 2.49 Å, against 3.39 in the perfect film"}, "H's_wavenumbers_cm⁻¹": [2986, 1167, 937], "film's_change": {"furthest_move": "In by 1.44 Å", "move_over_0.5_Å": "2 In, 9 O, 2 Ga and 1 Zn", "bonds_broken": "4 In–O, 2 Ga–O and 3 Zn–O", "bonds_made": "4 In–O, 2 Ga–O and 3 Zn–O"}, "atoms_within_3.5_Å_xyz": "H 0.00 0.00 0.00; O -0.43 0.35 -0.83; O -0.04 -0.72 1.42; Ga -1.57 0.27 1.67; Zn -2.18 -0.65 -1.11; Zn 0.44 0.12 -2.53; O -1.39 2.04 1.09; In -1.44 2.31 -1.15; O -2.86 -0.65 0.69; Zn 1.22 -0.20 2.82; In 0.39 -2.87 1.17; O 1.80 1.46 -2.24; In 3.08 0.45 1.29; O -1.11 -3.22 -0.28; O 2.04 -2.76 -0.30", "formation_energy_eV": {"r²SCAN": 0.58, "HSE06": 0.27, "DD-PBE0": -0.17, "HISS": -0.2, "HSE06, relaxed": 0.24}, "notes": ["Here, in r²SCAN, the highest filled level lies over the conduction edge or within 0.3 eV of it, so in a larger cell the band may take its electrons."]}, {"hydrogen_is": "a hydroxyl", "hydrogen": [{"nearest_O_Å": 0.967, "next_O_Å": 2.07, "between_those_O_Å": 2.78, "nearest_O's_metals": "Zn at 1.96 Å (4 O), Ga at 2.01 Å (4 O)", "Bader_charge_e": 0.58}], "trapped_electrons": {"of_the_highest_filled_level": "In with 3 O has 25% (and gains 0.78 e), Ga with 4 O has 11% (and gains 0.28 e)", "closest_of_those_metals": "In–Ga at 2.76 Å, against 3.27 in the perfect film"}, "H's_wavenumbers_cm⁻¹": [3692, 987, 588], "film's_change": {"furthest_move": "O by 1.52 Å", "move_over_0.5_Å": "2 O", "bonds_broken": "1 In–O", "bonds_made": "1 In–O"}, "atoms_within_3.5_Å_xyz": "H 0.00 0.00 0.00; O -0.33 0.85 0.33; O -0.83 -1.26 -1.42; Zn 0.91 2.23 -0.28; O -1.63 -1.23 1.36; Ga -2.16 0.72 1.17; Ga -1.86 0.26 -1.78; O 1.54 1.44 -1.89; Ga -1.47 -2.49 -0.20; Ga -0.20 -1.38 2.63; O 1.47 -1.69 1.98; O -3.02 0.78 -0.47; O 2.05 1.98 1.38; Zn 0.67 -1.56 -2.68; Zn 2.90 0.13 1.68; O -1.21 1.74 -2.61; O -1.63 2.33 1.95; In 0.36 2.19 2.66; O -0.27 0.25 3.46", "formation_energy_eV": {"r²SCAN": 0.81, "HSE06": 0.58, "DD-PBE0": 0.21, "HISS": 0.36, "HSE06, relaxed": 0.55}, "notes": ["Here, in r²SCAN, the highest filled level lies over the conduction edge or within 0.3 eV of it, so in a larger cell the band may take its electrons."]}, {"hydrogen_is": "a hydroxyl", "hydrogen": [{"nearest_O_Å": 0.999, "next_O_Å": 1.59, "between_those_O_Å": 2.58, "nearest_O's_metals": "Ga at 1.92 Å (5 O), In at 2.16 Å (6 O)", "Bader_charge_e": 0.62}], "trapped_electrons": {"of_the_highest_filled_level": "Ga with 3 O has 22% (and gains 0.71 e), In with 5 O has 15% (and gains 0.44 e)", "closest_of_those_metals": "Ga–In at 2.66 Å, against 3.42 in the perfect film"}, "H's_wavenumbers_cm⁻¹": [2984, 1237, 984], "film's_change": {"furthest_move": "O by 2.21 Å", "move_over_0.5_Å": "9 O, 2 Zn, 1 In and 1 Ga", "bonds_broken": "3 In–O, 5 Ga–O and 2 Zn–O", "bonds_made": "3 In–O, 1 Ga–O and 5 Zn–O"}, "atoms_within_3.5_Å_xyz": "H 0.00 0.00 0.00; O 0.79 -0.58 -0.21; O -1.13 1.09 0.25; Ga 0.82 -1.04 -2.07; Ga -1.84 0.92 -1.39; O -1.23 -0.61 -2.23; In 2.64 0.52 -0.08; In 0.27 2.65 0.75; In -1.68 0.16 2.23; Ga 0.47 -1.39 2.42; O 1.18 2.31 -1.14; O -1.05 -2.98 -0.75; O -2.94 -1.03 1.00; O 2.10 1.98 1.56; O 2.73 -0.74 -1.88", "formation_energy_eV": {"r²SCAN": 0.86, "HSE06": 0.48, "DD-PBE0": 0.05, "HISS": -0.05, "HSE06, relaxed": 0.45}, "notes": ["The film doesn't go back once this form is undone, but in r²SCAN stays 1.05 eV over where it began, which could hide a gain of its own."]}], "that_level_with_the_lower_of_H⁻_and_a_hydroxyl_beside_two_trapped_electrons_eV": {"r²SCAN": 0.8, "HSE06": 0.55, "DD-PBE0": 0.15, "HISS": 0.19, "HSE06, relaxed": 0.54}, "methods_agree_on_that_one's_sign": true, "note_on_it": "In r²SCAN it rests on a shallow trap, whose electrons the band may take in a larger cell.", "notes": ["In the search, the defect was undone at 75 minima of charge +1, and the film gained under 0.05 eV at each.", "Of the minima that the fit picked, 1 was passed over for a likely gain of the film's, which wasn't added back."], "run_times": ["rough r²SCAN relaxations of a search, in our DFT code, 181 runs (168 to 169 atoms): 134 to 2,319 s each on 4 vCPUs (AMD EPYC, Intel Xeon).", "r²SCAN single points at the search's sites, with the search for lower states, in our DFT code, 4 runs (169 atoms): 84 to 100 s each on one H200.", "r²SCAN relaxation and single point, in our DFT code, 9 runs (169 atoms): 12 to 20 s each on one H200.", "single points in HSE06, DD-PBE0, HISS, with the search for lower states, in our DFT code, 21 runs (168 to 169 atoms): 37 to 58 s each on one H200.", "HSE06 relaxation and single point, in our DFT code, 10 runs (168 to 169 atoms): 21 to 37 s each on one H200.", "r²SCAN relaxation and single point, in our DFT code, 6 runs (168 to 169 atoms): 168 to 604 s each on 8 vCPUs (AMD EPYC, Intel Xeon).", "rough r²SCAN relaxations of a search, in our DFT code (168 atoms): 49 s on 8 vCPUs (AMD EPYC).", "single points in r²SCAN, HSE06, DD-PBE0, HISS, with the search for lower states, in our DFT code (168 atoms): 117 s on one H200.", "single points in HSE06, with the search for lower states, in our DFT code (168 atoms): 40 s on one H200.", "the whole cell's rough r²SCAN force constants, by finite differences, in our DFT code, 18 runs (169 atoms): 117 to 239 s each on one H200.", "r²SCAN saddle search and single point, in our DFT code, 11 runs (169 atoms): 13 to 22 s each on one H200.", "HSE06 saddle search and single point, in our DFT code, 10 runs (169 atoms): 29 to 39 s each on one H200.", "the molecule H₂ in each method, in our DFT code (2 atoms): 149 s on 8 vCPUs (AMD EPYC).", "r²SCAN saddle search and single point, in our DFT code, 5 runs (169 atoms): 192 to 378 s each on 8 vCPUs (AMD EPYC, Intel Xeon).", "single points in HSE06, DD-PBE0, HISS, with the search for lower states, in our DFT code, 8 runs (169 atoms): 40 to 76 s each on one H100.", "HSE06 saddle search and single point, in our DFT code, 5 runs (169 atoms): 30 to 40 s each on one H100.", "the whole cell's rough r²SCAN force constants, by finite differences, in our DFT code, 5 runs (169 atoms): 133 to 187 s each on one H100.", "r²SCAN force constants by finite differences, in our DFT code, 9 runs (169 atoms): 13 to 21 s each on one H200.", "HSE06 relaxation and single point, in our DFT code, 3 runs (169 atoms): 23 to 31 s each on one H100.", "r²SCAN force constants by finite differences, in our DFT code, 3 runs (169 atoms): 442 to 727 s each on 8 vCPUs (AMD EPYC, Intel Xeon)."]}